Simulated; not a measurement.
{"formula": "Mn2RuAs", "space_group": "F-43m", "property": "magnetic ground state among collinear orders", "method": {"name": "r²SCAN", "program": "dft", "known_error": "On metals of V to Ni other than oxides and halides in our tests, it told rightly whether a magnet has a net moment or is an antiferromagnet in 82 of 96, made strong magnets' net moments 14% too large on average, and gave moments to 13 of 22 that have no magnetic order. Its competing phases and elements may have used any of our builds. Put on one zero, their energies agreed within 0.13 meV per atom in nine of ten, but about one magnetic run in fifty ended in another state."}, "notes": ["The moments are spins alone, and a site's is that within a sphere whose radius is about 0.4 of its atom's shortest bond.", "A label such as Mn1 counts that element's sites, in the structure's order.", "Plain r²SCAN's moments in the antiferromagnetic metals that we tested were about right where the measured ones are large, but 1 to 2 μB too high where those are about 2 μB or less. Plain r²SCAN also gives moments, small or large, to many metals that have no magnetic order.", "r²SCAN's large moments on Mn made several metals' volumes over 5% too large in our tests."], "caution": "Some of these results are doubtful; see the notes after them.", "values": {"magnetic_order": "antiferromagnetic", "kind_of_order_is_decided_in_this_method": true, "net_moment_μB_per_formula_unit": 0.0, "site_moments_μB": {"Mn1": [3.52, -3.52], "Mn2": [3.54, -3.54], "Ru": [0.21, -0.21]}, "list_of_orders": [{"order": "the ground state's order (spins opposed in 3/4 of the Mn1–Mn2 pairs at 2.64 Å, half of the Mn2–Mn2 pairs at 4.32 Å and 1/4 of the Mn1–Mn2 pairs at 5.06 Å)", "energy_meV_per_magnetic_atom": -202}, {"order": "spins opposed in 3/4 of the Mn1–Mn2 pairs at 2.64 Å, half of the Mn2–Mn2 pairs at 4.32 Å and 5/12 of the Mn1–Mn2 pairs at 5.06 Å", "energy_meV_per_magnetic_atom": -174}, {"order": "spins opposed in half of the Mn1–Mn2 pairs at 2.64 Å, 2/3 of the Mn2–Mn2 pairs at 4.32 Å and half of the Mn1–Mn2 pairs at 5.06 Å", "energy_meV_per_magnetic_atom": -154}, {"order": "spins opposed in all of the Mn1–Mn2 pairs at 2.64 Å, none of the Mn2–Mn2 pairs at 4.32 Å and all of the Mn1–Mn2 pairs at 5.06 Å", "energy_meV_per_magnetic_atom": -134}, {"order": "parallel spins", "energy_meV_per_magnetic_atom": 0}]}, "structure": {"cell": {"a": 6.047}, "sites": [["Mn", "4a", 0, 0, 0], ["Mn", "4c", 0.25, 0.25, 0.25], ["Ru", "4b", 0.5, 0.5, 0.5], ["As", "4d", 0.75, 0.75, 0.75]], "relaxed_in": "r²SCAN", "starting_structure": "a calculated one from the Open Quantum Materials Database"}, "ground_state": {"method": "r²SCAN", "program": "dft", "energy_above_hull_meV_per_atom": 194}, "notes_on_the_results": {"notes": ["By their coarse meshes of k-points, the list's energies can be several meV off.", "Spins are opposed in 3/4 of the Mn1–Mn2 pairs at 2.62 Å.", "This is the lowest state found from ten collinear starts. The list's distances and energies, per Mn, are from rougher runs with fewer k-points, on the structure relaxed from parallel spins. With the two compared states relaxed and with the full k-points, this state lies 221 meV per Mn below parallel spins. The list leaves out further states, from −139 up.", "In its magnetic order, a distortion shifts atoms by up to 0.04 Å, which is averaged out in the structure that is given."]}}